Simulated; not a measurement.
{"step": "NiI2* → NiI* + I*", "face": "Ni(111)", "about": "Part of a network of reactions for the thermal atomic layer deposition of Ni on itself. The slab was cut from the crystal at rev-vdW-DF2's lattice (a = 3.497 Å), and is 6.1 Å thick, with its lowest 50% of atoms held. It's a magnet in rev-vdW-DF2, with up to 0.7 μB on an atom, and the learned potentials that proposed its structures take no spin. In rev-vdW-DF2's tests of this slab with Cl, CO and an adatom, a finer k-mesh than the energies' moved an energy of adsorption by up to 0.01 eV (0.8%), a wider cell (where the site was the same) by 0.007 eV (0.4%), and more held layers by 0.01 eV (0.6%), where the percentages are of those energies' mean size. r²SCAN+rVV10 makes the clean slab a stronger magnet than rev-vdW-DF2 does (0.81 μB an atom against 0.65), and can stand apart on it: counted from CH₄ and H₂, it puts a C atom 0.48 eV higher, against at most 0.13 on the pure metals without spin.", "method": "Plane-wave PAW DFT in our DFT code. rev-vdW-DF2 made the structures and vibrations, from starts that learned potentials proposed, and r²SCAN+rVV10, optB88-vdW and RPBE are single points on those structures. optB88-vdW is close kin to rev-vdW-DF2, so their agreement shows little, and RPBE has no dispersion, so it binds large fragments too weakly. A star marks what is adsorbed. Each fragment is alone in its cell on a clean face, where a film that grows is crowded and rough. Energies are electronic, with no zero-point energy unless they say so. The slab is Ni64, with its lowest 32 atoms held, in a cell of 0.85 nm² by 22.5 Å, with a dipole correction. Its k-mesh is 2×2 shifted for structures and 3×3 shifted for energies, which are extrapolated from a Gaussian smearing of 0.2 eV. Each energy had a search for lower electronic states. rev-vdW-DF2's also tested for a magnet, and the other methods have spin only where it found one. Wavenumbers are with the slab held still, so by the reduced mass the stretch of a bond to one of its atoms is too low, by up to about half where that atom is much the lighter. Reactants and products are each at their lowest found, and apart, from runs that aren't among those timed here. Atoms count as bonded within 1.22 times the sum of their covalent radii plus 0.1 Å, and hollows of different stacking aren't told apart.", "search": "The learned potential PET-MAD began 18 scans and 40 guesses with the bonds half made, and refined the lowest, which it also tried at 24 other places. Another learned potential climbed from 32 copies of the lowest tops. DFT tried 3 of the lowest paths, and a lower one may exist. Moves between sites and conformers are taken to be faster than the step. One calculator jumped between all these structures, which is the likely cause of any warning on its trajectory's energy.", "known_errors": ["Against 15 barriers of small molecules on Ru, Rh, Ir and NiAl, derived from measurements (three are those of functionals that match molecular beams, one of them RPBE), the mean absolute error was 0.41 eV (46% of the mean size) in rev-vdW-DF2, 0.50 (55%) in r²SCAN+rVV10, 0.35 (39%) in optB88-vdW and 0.16 (18%) in RPBE. On average rev-vdW-DF2 put the 7 from the gas 0.56 eV (77%) too low, the 5 splittings on the surface 0.29 eV (31%) too low and the 3 recombinations 0.28 eV (22%) too high. In rev-vdW-DF2, 29 differences between them of over 0.2 eV (0.87 on average) were 58% off, and 86% had the right sign. So rev-vdW-DF2 missed our pass mark (0.2 eV and 25%, with differences under 50% off and 85% right in sign). RPBE met it. Trends between faces are barely tested. No measured case had a halogen, a precursor or a large ligand, or was on Mo or a silicide.", "In all 26 whole reactions that were checked against tabulated enthalpies (of metal halides, carbonyls and RuO₄), all four methods put the way from the gaseous precursor to the film too far uphill, by a mean 1.6 to 1.9 eV a molecule (47% to 57% of the mean size). Their spread doesn't show this error, and how it's shared among the steps is unknown.", "A random 162 steps were searched again on PET-MAD alone, about three times as hard and from another seed. In rev-vdW-DF2 its top was over 0.1 eV lower (about 14% of a typical barrier) in 24, and that much higher in 11. Only 10 of the lower ones were converged saddles that lead to the products, and those were at most 0.5 eV lower.", "As a test of the program alone, VASP made r²SCAN+rVV10 single points on the same structures for 1099 steps of smaller fragments without spin. Its barriers differed from our DFT code's by a mean 0.004 eV (0.6% of their mean size), and by at most 0.03."], "outcome": "The top is a saddle that was converged on DFT's forces, with a negative curvature along its mode. DFT relaxations from its two sides gave the structures before and after it. Those could stop at 0.05 eV/Å, so either may be a shelf and no true minimum.", "top_above_the_reactants_eV": {"rev-vdW-DF2": 0.35, "r²SCAN+rVV10": 0.33, "optB88-vdW": 0.33, "RPBE": 0.31, "range": "0.04 eV, 12% of their mean size (0.02 eV without RPBE)"}, "reaction_energy_eV": {"rev-vdW-DF2": 0.26, "r²SCAN+rVV10": 0.22, "optB88-vdW": 0.24, "RPBE": 0.2, "range": "0.06 eV, 26% of their mean size (0.04 eV without RPBE)", "signs": "agree"}, "rates": {"about": "By transition-state theory, at kT/h over the highest in free energy of the top and the two sides, with no tunnelling, diffusion or count of equivalent paths. Where two fragments meet, a constant is per site, and is to be multiplied by both coverages. The adsorbate's atoms vibrate harmonically on a rigid slab, with imaginary modes and those under 50 cm⁻¹ raised to that, which understates the entropy of what is loosely bound.", "°C": [200, 300, 400], "forward": {"rev-vdW-DF2_zero_point_change_to_the_top_eV": -0.01, "rev-vdW-DF2_prefactor_over_the_top_at_300_°C_per_s": "2.7e+12", "log10_rate_constant_per_s": {"rev-vdW-DF2": [8.8, 9.4, 9.9], "r²SCAN+rVV10": [9.0, 9.6, 10.1], "optB88-vdW": [9.0, 9.6, 10.0], "RPBE": [9.2, 9.8, 10.2], "range": [0.4, 0.4, 0.3], "range_without_RPBE": [0.2, 0.2, 0.2]}}, "backward": {"rev-vdW-DF2_zero_point_change_to_the_top_eV": 0.0, "rev-vdW-DF2_prefactor_over_the_top_at_300_°C_per_s": "2.1e+12", "log10_rate_constant_per_s": {"rev-vdW-DF2": [11.4, 11.6, 11.7], "r²SCAN+rVV10": [11.2, 11.4, 11.5], "optB88-vdW": [11.4, 11.6, 11.7], "RPBE": [11.1, 11.3, 11.5], "range": [0.3, 0.3, 0.2], "range_without_RPBE": [0.2, 0.2, 0.2]}}}, "in_rev-vdW-DF2": {"apart": {"NiI2*": "Ni to 3 Ni; I to 3 Ni (×2)", "NiI*": "Ni to 3 Ni; I to 3 Ni", "I*": "I to 3 Ni"}, "along_the_path": {"before": {"eV_against_the_top_on_the_structures_mesh": -0.26, "parting_Ni1–I3_Å": 2.5, "bonded": "Ni to 3 Ni; I to 3 Ni; I to 2 Ni"}, "top": {"eV_against_the_top_on_the_structures_mesh": 0.0, "parting_Ni1–I3_Å": 3.76, "bonded": "Ni to 3 Ni; I to 3 Ni (×2)"}, "after": {"eV_against_the_top_on_the_structures_mesh": 0.0, "parting_Ni1–I3_Å": 3.97, "bonded": "Ni to 3 Ni; I to 3 Ni (×2)"}}, "at_the_top": {"bonds_to_the_slab_Å": {"Ni1–Ni(s)": [2.29, 2.35, 2.35], "I2–Ni(s)": [2.6, 2.71, 2.8], "I3–Ni(s)": [2.58, 2.58, 2.58]}, "own_bonds_Å": {"Ni1–I2": 2.53}, "bader_charge_e": -0.22, "bader_charges_e": {"Ni1": 0.13, "I2": -0.17, "I3": -0.19}, "work_function_eV": {"clean": 5.33, "with_it": 4.62}, "d_band_centre_of_the_bonded_atoms_when_clean_eV": -1.46, "moment_of_the_cell_μB": {"clean": 41.45, "with_it": 41.78}, "largest_move_of_a_slab_atom_Å": 0.1, "wavenumbers_cm-1": "31 41 49 50 86 100 117 162 203", "structure_Å": "Ni1 0.00 0.00 1.79; I2 -2.48 -0.07 2.30; I3 2.48 -2.80 2.19; Ni(s) -0.01 -1.37 -0.04; Ni(s) -1.22 0.85 -0.03; Ni(s) 1.27 0.84 0.01; Ni(s) -2.47 -1.38 0.05; Ni(s) -3.72 0.82 0.06; Ni(s) 1.21 -3.50 0.05; Ni(s) 3.75 -3.49 0.05; Ni(s) 2.46 -1.29 0.09"}}, "doubts": ["Some of these results are doubtful; see the notes after them."], "notes_on_the_results": {"doubts": ["On a rigid slab the saddle has no imaginary mode, so its lowest one is left out of the rates."]}, "run_times": ["a search for a fragment's poses with the learned potential PET-MAD (67 atoms): 275 s on 16 vCPUs (AMD EPYC).", "a search for a step's saddles with the learned potential PET-MAD (67 atoms): 499 s on 16 vCPUs (AMD EPYC).", "rev-vdW-DF2 search for a saddle and its ends in our DFT code, with the learned potential PET-MAD choosing the steps (67 atoms): 1,888 s on 16 vCPUs (AMD EPYC).", "rev-vdW-DF2 relaxation of a slab in our DFT code (64 atoms): 78 s on 16 vCPUs (AMD EPYC).", "rev-vdW-DF2 single point on a slab in our DFT code, with a search for lower electronic states, 3 runs (64 to 67 atoms): 145 to 201 s each on 16 vCPUs (AMD EPYC, Intel Xeon).", "r²SCAN+rVV10 single point on a slab in our DFT code, with a search for lower electronic states, 2 runs (64 to 67 atoms): 550 to 772 s each on 16 vCPUs (Intel Xeon).", "optB88-vdW single point on a slab in our DFT code, with a search for lower electronic states, 2 runs (64 to 67 atoms): 138 to 158 s each on 16 vCPUs (AMD EPYC).", "RPBE single point on a slab in our DFT code, with a search for lower electronic states, 2 runs (64 to 67 atoms): 179 to 316 s each on 16 vCPUs (Intel Xeon).", "searches for saddles and their ends with a learned potential, and not DFT (67 atoms): 13 s on one shared H100.", "rev-vdW-DF2 force constants of an adsorbate by finite differences in our DFT code (67 atoms): 689 s on 16 vCPUs (Intel Xeon)."]}